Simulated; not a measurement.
{"formula": "WOCl4", "space_group": "I4", "property": "relaxed structure and ground state", "method": {"name": "rev-vdW-DF2", "program": "VASP 6.6.1", "in_general": "The crystal is relaxed with density functional theory in VASP, a plane-wave PAW code, using rev-vdW-DF2, a nonlocal van der Waals functional, with spin. DFT starts from a learned potential's guess (PET-MAD or PET-OMat) where that lies near the starting structure, and from the starting structure too where the guess goes far. A few collinear magnetic orders are tried wherever a moment survives, and the relaxation keeps the starting symmetry unless such an order lowers it. All this is at 0 K, for perfectly ordered crystals, without zero-point energy, spin–orbit coupling or a Hubbard U. VASP gives the energies, forces and stresses, and our own optimiser moves the atoms and the cell, with the stress corrected for the finite cutoff."}, "values": {"volume_Å3_per_atom": 23.39, "density_g_per_cm3": 4.04, "formation_energy_eV_per_atom": -1.361, "band_gap_eV": 1.83, "least_direct_gap_eV": 1.93, "magnetic_order": "none"}, "structure": {"cell": {"a": 8.487, "c": 3.896}, "sites": [["W", "2a", 0, 0, 0], ["O", "2a", 0, 0, 0.4507], ["Cl", "8c", 0.0704, 0.7398, 0.9312]], "relaxed_in": "rev-vdW-DF2", "starting_structure": "a measured one from the Crystallography Open Database", "before_relaxation": {"space_group": "I4", "cell": {"a": 8.48, "c": 3.995}, "sites": [["W", "2a", 0, 0, 0], ["O", "2a", 0, 0, 0.455], ["Cl", "8c", 0.0669, 0.7416, 0.9211]]}}, "measured": ["Measured at an unlisted temperature: a = 8.480 Å and c = 3.995 Å (Hess and Hartung, Zeitschrift für anorganische und allgemeine Chemie 344, 157, 1966; COD 1537407). The relaxed volume is 2.3% smaller. In the measured cell, the relaxed fractional coordinates put every atom within 0.05 Å of its measured place."], "notes_on_the_results": {"notes": ["Relaxed WOCl₄: space group I4, 6 atoms in the primitive cell, 23.39 Å³ per atom, 4.04 g/cm³", "Neighbours: W has 2 O at 1.76 and 2.14 Å and 4 Cl at 2.30 Å [WO₂Cl₄ octahedron, uneven bonds, angles 83 to 97°]. O has 2 W at 1.76 and 2.14 Å (180° apart). Cl has 1 W at 2.30 Å. The shortest W–W distance is 3.90 Å.", "The strongest bonds, judged by their lengths, form chains, and the shortest contact between those is Cl–Cl at 3.58 Å.", "Formation energy: −1.361 eV per atom, from bcc W (space group Im-3m), O₂ molecules and Cl₂ molecules.", "Magnetism: no moments survive from a start with parallel spins.", "Band gap (rev-vdW-DF2): 1.83 eV, indirect, from a point near k = (0.01, 0.66, 0.01) to Γ. The least direct gap is 1.93 eV, at Γ. Here k is in the reciprocal axes of the conventional cell."]}, "run_times": {"this_calculation": ["VASP, rev-vdW-DF2 single point (6 atoms, 45 k-points, spin-polarised, light settings): 38 s on 16 vCPUs (AMD EPYC).", "The learned potential PET-OMat, finite-difference Hessian to precondition DFT's relaxation, 2 runs (6 atoms): 10 to 11 s each on 4 vCPUs (AMD EPYC).", "VASP, rev-vdW-DF2 relaxation, 2 runs (6 atoms): 1.9 min (160 k-points, 3 steps) and 2.3 min (45 k-points, 8 steps) on 16 vCPUs.", "VASP, rev-vdW-DF2 single point with band energies (6 atoms, 81 k-points, bands at 113 k-points): 56 s on 16 vCPUs (AMD EPYC).", "Together these used 94 vCPU-minutes."]}}